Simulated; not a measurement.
{"material": "amorphous SiO₂/largely crystalline HfO₂ with an oxide layer of 75% In and 25% V", "family": "dipole layers between amorphous silica and largely crystalline hafnia", "design": {"dopant": "In", "codopant": "V", "share": 25}, "added_cations_1e14_per_cm2": {"In": 5.44, "V": 1.81}, "method": "Learned potentials made this structure. NEP89 quenched the two films, and PET-MAD relaxed them, and then, with every mass set to 25 u, melted the middle of the stack at 5000 K, held it at 3200 K for 4.5 ps, cooled it to 1400 K in 9 ps and then to 100 K, and relaxed it. r²SCAN at 500 eV (PAW, Γ point, dipole correction) then relaxed it for up to 12 steps, towards 0.12 eV/Å. Atoms tagged 0 stayed where the potentials put them, and those tagged 2 moved as one body. The undoped stacks' and crystalline oxides' values were calculated beforehand in the DFT code, with the same PAW files. A threshold shift is the vacuum step of a blank, which is the same stack with a layer of HfO₂, less this stack's.", "check_against_measurements": "This method missed its check: for six elements, differences between mean shifts were 0.32 V off, where 0.25 was allowed and predicting no change gives 0.44. That supports a large change's direction, and not its size. The other quantities are unchecked. No measured shift was compared for In. No measured shift was compared for V.", "limits": "There is no silicon channel, gate metal or fixed charge, and the layer was put at the interface by hand. The potentials have no explicit long-range electrostatics. PET-MAD's energies favour large dipoles more than r²SCAN's do, so it probably exaggerates differences between layers. The slab's free faces can set its gap. The melt's height is fixed by an assumed volume for each oxide, which the added thickness mostly repeats.", "note": "This is one small glass. Its step scatters from glass to glass by 0.6 to 1.2 V, depending on the layer, so only the mean of many is a prediction. A state's shares are as the DFT code divides it among the atoms, and another division would give other shares.", "zero_of_the_shifts": "The blank only adds HfO₂ to HfO₂, which should shift nothing, yet its vacuum step lies 0.26 ± 0.05 V from that of the stack with no layer, for an unknown cause. So the zero of these shifts is unsure by about that much, and those from the blank were mostly more negative than the measured ones. This layer's mean shift is negative from the blank and positive from the stack with no layer, so the calculation doesn't show which way it moves a threshold.", "threshold_shift_of_all_cells_V": {"mean": -0.093, "standard_error": 0.066, "cells": 123, "mean_from_the_stack_with_no_layer": 0.174}, "r2SCAN": {"vacuum_step_hafnia_less_silica_eV": -1.387, "slab_gap_eV": 1.655, "highest_filled_state_shares": {"O": 0.95, "Si": 0.0, "Hf": 0.04, "In": 0.0, "V": 0.0}, "lowest_empty_state_shares": {"O": 0.28, "Si": 0.0, "Hf": 0.03, "In": 0.0, "V": 0.69}, "threshold_shift_V": -0.258, "largest_force_left_eV_per_angstrom": 0.087, "dopants": {"In": {"effective_coordination_number": 4.87, "oxygen_bond_angstrom": 2.148, "share_of_its_oxygens_on_Si": 0.12, "share_of_its_oxygens_on_Hf": 0.88}, "V": {"effective_coordination_number": 3.4, "oxygen_bond_angstrom": 1.709, "share_of_its_oxygens_on_Si": 0.25, "share_of_its_oxygens_on_Hf": 0.62}}, "Si_O_Si_bridges": 46, "oxygens_on_one_Si": 4, "O_O_bonds": 0}, "structure_from_the_learned_potentials": {"cell_angstrom": [10.5, 10.5, 29.0], "elements": "O Si Si O O Si Si O O Si O O Si O O O O O Si O O O O O O O O O Si O O Si O O O Si Si O O O Si O O O Si O O Si O O Si Si Si O Si O O O O Si O O Si Si Si O Si Si O O O O O O Hf O Hf Hf O O O O Hf Hf O Hf O O O O O O Hf Hf O O Hf Hf O O Hf O O Hf Hf O O O O Hf Hf O O Hf O O Hf O O O O O Hf O O Hf O Hf O Hf O O O O Hf O O O Hf O O O O Hf O O O O O O In In O O O In In In V O O O O V In O", "tags": "0111010000010110100011110101010100000000111101111010001110010101110110011122112221212211122212112211221222211112112111221212121112222212112211211111111111111111111111", "positions_angstrom": [[0.079, 10.281, 7.69], [6.613, 2.47, 11.778], [7.155, 5.836, 10.726], [1.232, 3.494, 9.799], [1.404, 2.57, 7.487], [7.253, 3.517, 9.063], [5.028, 10.358, 7.055], [2.867, 2.865, 5.376], [10.083, 4.404, 7.71], [9.795, 4.608, 6.099], [2.537, 8.238, 8.459], [8.726, 3.07, 9.615], [1.362, 2.436, 5.865], [0.76, 8.77, 10.431], [3.967, 10.356, 11.096], [9.0, 10.304, 5.531], [7.73, 7.286, 10.508], [5.268, 10.115, 8.634], [1.043, 3.939, 8.286], [8.203, 4.44, 5.748], [8.637, 9.232, 9.274], [5.68, 5.938, 11.394], [10.478, 2.598, 11.792], [0.88, 9.403, 13.262], [4.459, 1.349, 6.751], [9.106, 9.001, 11.898], [0.972, 0.906, 5.475], [4.702, 8.017, 10.142], [0.024, 10.211, 6.053], [1.614, 4.608, 12.086], [4.045, 9.175, 6.522], [3.831, 1.1, 12.177], [6.815, 3.069, 7.531], [0.403, 8.743, 5.532], [2.076, 5.134, 7.892], [9.358, 0.05, 8.743], [3.682, 5.298, 8.114], [0.218, 3.483, 5.338], [10.279, 6.094, 5.649], [7.656, 1.917, 5.412], [4.344, 6.579, 10.774], [0.492, 7.023, 12.387], [6.709, 3.374, 13.17], [2.698, 2.186, 11.651], [0.621, 7.326, 6.272], [3.94, 5.457, 9.68], [5.385, 1.56, 12.179], [5.108, 9.584, 10.186], [6.594, 9.644, 10.9], [2.228, 7.192, 6.061], [0.206, 8.613, 12.027], [4.264, 2.882, 6.223], [7.805, 0.562, 6.277], [8.265, 0.832, 7.822], [9.303, 2.106, 10.801], [6.262, 2.997, 10.274], [7.17, 5.13, 9.258], [6.435, 10.212, 6.272], [4.238, 3.925, 7.48], [1.607, 6.149, 11.609], [4.31, 6.599, 7.36], [1.26, 6.338, 10.022], [3.308, 7.849, 7.07], [1.435, 3.174, 11.359], [1.14, 7.743, 9.181], [9.917, 0.851, 10.007], [7.058, 3.302, 5.96], [8.006, 8.839, 10.707], [3.129, 6.722, 11.836], [5.545, 3.432, 5.343], [0.199, 7.421, 7.856], [8.035, 1.693, 11.724], [7.11, 8.6, 17.607], [2.65, 3.966, 16.621], [4.186, 3.673, 22.136], [0.304, 3.676, 23.61], [0.144, 1.836, 19.431], [2.912, 0.142, 18.514], [5.601, 5.428, 21.653], [3.071, 5.423, 21.848], [2.745, 0.172, 23.659], [1.508, 0.308, 19.939], [6.849, 1.922, 23.236], [4.305, 3.487, 17.783], [8.323, 5.424, 21.848], [6.85, 8.922, 23.236], [2.006, 8.653, 18.602], [6.914, 0.24, 19.051], [1.142, 2.444, 14.754], [7.995, 7.172, 23.66], [5.554, 3.676, 23.608], [5.598, 1.926, 21.651], [3.446, 7.467, 17.69], [1.6, 8.921, 23.238], [9.508, 0.244, 20.098], [1.32, 3.61, 19.765], [1.6, 5.422, 23.239], [4.187, 7.174, 22.137], [3.499, 1.99, 18.578], [8.502, 2.691, 15.632], [1.6, 1.922, 23.236], [0.304, 0.176, 23.61], [6.651, 4.531, 15.432], [9.437, 3.673, 22.136], [9.436, 7.175, 22.136], [0.303, 7.178, 23.612], [0.349, 1.927, 21.653], [4.588, 5.642, 17.53], [1.987, 5.969, 18.739], [8.493, 7.285, 18.408], [5.788, 9.044, 19.482], [3.072, 8.922, 21.848], [10.293, 3.847, 17.048], [8.506, 4.689, 16.478], [7.995, 0.172, 23.659], [4.751, 2.414, 16.087], [8.144, 10.295, 17.218], [9.618, 6.374, 16.905], [2.745, 7.17, 23.661], [3.072, 1.925, 21.847], [9.151, 3.248, 20.022], [8.322, 8.924, 21.848], [10.365, 1.963, 16.125], [2.746, 3.672, 23.662], [9.586, 9.06, 18.01], [9.436, 0.174, 22.135], [4.285, 10.377, 20.062], [7.494, 2.094, 19.637], [6.149, 3.371, 18.932], [4.185, 0.174, 22.135], [5.553, 0.178, 23.609], [0.351, 5.428, 21.654], [8.322, 1.924, 21.846], [5.553, 7.176, 23.612], [0.333, 9.096, 19.591], [0.35, 8.926, 21.652], [6.602, 0.268, 15.745], [2.727, 10.23, 16.243], [6.85, 5.422, 23.238], [5.6, 8.926, 21.653], [4.362, 7.268, 19.753], [9.8, 10.472, 15.834], [7.996, 3.672, 23.661], [3.075, 2.833, 14.892], [8.936, 5.273, 14.487], [4.502, 7.742, 15.803], [0.997, 1.332, 17.69], [7.018, 7.384, 19.864], [1.879, 7.301, 16.221], [3.831, 4.452, 14.171], [4.939, 5.836, 15.194], [1.068, 5.465, 16.774], [7.536, 5.474, 18.051], [6.609, 6.469, 13.825], [3.594, 0.996, 13.786], [1.082, 9.25, 15.335], [5.887, 5.654, 19.427], [6.572, 2.316, 15.063], [7.524, 5.116, 13.612], [9.789, 7.336, 19.982], [3.782, 4.293, 19.87], [4.495, 9.256, 17.866], [8.034, 5.082, 11.872], [2.178, 4.954, 20.067], [4.726, 9.832, 15.745], [8.786, 1.624, 18.05]]}, "structure_after_r2SCAN": {"cell_angstrom": [10.5, 10.5, 29.0], "elements": "O Si Si O O Si Si O O Si O O Si O O O O O Si O O O O O O O O O Si O O Si O O O Si Si O O O Si O O O Si O O Si O O Si Si Si O Si O O O O Si O O Si Si Si O Si Si O O O O O O Hf O Hf Hf O O O O Hf Hf O Hf O O O O O O Hf Hf O O Hf Hf O O Hf O O Hf Hf O O O O Hf Hf O O Hf O O Hf O O O O O Hf O O Hf O Hf O Hf O O O O Hf O O O Hf O O O O Hf O O O O O O In In O O O In In In V O O O O V In O", "tags": "0111010000010110100011110101010100000000111101111010001110010101110110011122112221212211122212112211221222211112112111221212121112222212112211211111111111111111111111", "positions_angstrom": [[0.079, 10.281, 7.69], [6.51, 2.474, 11.639], [7.114, 5.869, 10.634], [1.232, 3.488, 9.802], [1.404, 2.57, 7.487], [7.219, 3.542, 9.027], [5.028, 10.358, 7.055], [2.867, 2.865, 5.376], [10.083, 4.404, 7.71], [9.795, 4.608, 6.099], [2.537, 8.238, 8.459], [8.677, 3.098, 9.595], [1.362, 2.436, 5.865], [0.681, 8.79, 10.342], [3.878, 10.361, 10.98], [9.0, 10.304, 5.531], [7.592, 7.338, 10.36], [5.268, 10.115, 8.634], [1.043, 3.939, 8.286], [8.203, 4.44, 5.748], [8.584, 9.262, 9.253], [5.662, 5.913, 11.367], [10.36, 2.644, 11.764], [0.811, 9.533, 13.064], [4.459, 1.349, 6.751], [9.017, 8.958, 11.845], [0.972, 0.906, 5.475], [4.655, 8.002, 10.145], [0.024, 10.211, 6.053], [1.502, 4.638, 12.096], [4.045, 9.175, 6.522], [3.744, 1.054, 12.085], [6.815, 3.069, 7.531], [0.403, 8.743, 5.532], [2.076, 5.134, 7.892], [9.358, 0.05, 8.743], [3.682, 5.298, 8.114], [0.218, 3.483, 5.338], [10.279, 6.094, 5.649], [7.656, 1.917, 5.412], [4.314, 6.559, 10.777], [0.46, 7.083, 12.354], [6.619, 3.479, 12.921], [2.608, 2.223, 11.75], [0.621, 7.326, 6.272], [3.913, 5.445, 9.681], [5.27, 1.598, 12.105], [5.06, 9.564, 10.154], [6.516, 9.663, 10.907], [2.228, 7.192, 6.061], [0.132, 8.65, 11.922], [4.264, 2.882, 6.223], [7.805, 0.562, 6.277], [8.265, 0.832, 7.822], [9.219, 2.111, 10.768], [6.167, 2.977, 10.143], [7.106, 5.148, 9.179], [6.435, 10.212, 6.272], [4.238, 3.925, 7.48], [1.569, 6.178, 11.609], [4.31, 6.599, 7.36], [1.261, 6.355, 10.018], [3.308, 7.849, 7.07], [1.329, 3.2, 11.377], [1.136, 7.742, 9.16], [9.899, 0.874, 9.999], [7.058, 3.302, 5.96], [7.919, 8.857, 10.661], [3.104, 6.71, 11.844], [5.545, 3.432, 5.343], [0.199, 7.421, 7.856], [7.914, 1.656, 11.615], [6.869, 8.655, 17.146], [2.448, 4.077, 16.125], [3.926, 3.786, 21.651], [0.044, 3.789, 23.125], [-0.116, 1.955, 18.924], [2.644, 0.23, 18.056], [5.341, 5.541, 21.168], [2.812, 5.536, 21.363], [2.486, 0.285, 23.173], [1.231, 0.419, 19.478], [6.59, 2.035, 22.751], [4.069, 3.573, 17.403], [8.063, 5.537, 21.363], [6.59, 9.035, 22.751], [1.761, 8.73, 18.197], [6.676, 0.291, 18.599], [1.021, 2.481, 14.311], [7.735, 7.285, 23.175], [5.295, 3.789, 23.123], [5.339, 2.039, 21.166], [3.178, 7.579, 17.207], [1.341, 9.034, 22.752], [9.224, 0.37, 19.602], [1.072, 3.715, 19.297], [1.34, 5.535, 22.753], [3.927, 7.286, 21.652], [3.127, 2.12, 18.11], [8.324, 2.713, 15.191], [1.34, 2.035, 22.751], [0.045, 0.289, 23.124], [6.508, 4.569, 15.185], [9.178, 3.786, 21.651], [9.177, 7.288, 21.651], [0.044, 7.291, 23.127], [0.09, 2.04, 21.167], [4.35, 5.754, 17.085], [1.731, 6.044, 18.268], [8.236, 7.361, 17.987], [5.526, 9.139, 19.005], [2.813, 9.035, 21.363], [10.152, 3.778, 16.71], [8.312, 4.608, 16.286], [7.736, 0.285, 23.174], [4.519, 2.462, 15.732], [7.869, 10.363, 16.76], [9.392, 6.318, 16.612], [2.485, 7.283, 23.176], [2.812, 2.038, 21.362], [8.888, 3.36, 19.535], [8.062, 9.037, 21.363], [10.172, 1.979, 15.611], [2.486, 3.785, 23.176], [9.366, 9.104, 17.498], [9.176, 0.287, 21.65], [4.047, 10.502, 19.58], [7.25, 2.137, 19.193], [5.894, 3.383, 18.437], [3.926, 0.287, 21.65], [5.294, 0.29, 23.124], [0.091, 5.541, 21.168], [8.062, 2.037, 21.361], [5.294, 7.289, 23.126], [0.069, 9.217, 19.109], [0.091, 9.039, 21.167], [6.341, 0.33, 15.361], [2.437, 10.23, 15.933], [6.591, 5.535, 22.752], [5.341, 9.039, 21.168], [4.09, 7.376, 19.3], [9.507, 10.532, 15.367], [7.736, 3.785, 23.175], [2.934, 2.958, 14.495], [8.897, 5.214, 14.312], [4.214, 7.836, 15.306], [0.693, 1.288, 17.214], [6.762, 7.496, 19.43], [1.582, 7.349, 15.826], [3.85, 4.491, 13.77], [4.843, 5.937, 14.844], [0.824, 5.475, 16.316], [7.292, 5.52, 17.748], [6.671, 6.588, 13.692], [3.542, 0.808, 13.673], [0.771, 9.268, 15.126], [5.598, 5.783, 18.987], [6.36, 2.367, 14.754], [7.487, 5.172, 13.441], [9.541, 7.45, 19.531], [3.534, 4.408, 19.408], [4.261, 9.332, 17.393], [8.075, 5.154, 11.723], [1.901, 5.068, 19.617], [4.412, 9.941, 15.232], [8.485, 1.733, 17.582]]}, "run_times": ["melt and quench of 2 cells with the learned potential PET-MAD, 64 runs (166 atoms): 2,128 to 5,548 s each on 4 vCPUs (AMD EPYC, Intel Xeon).", "r²SCAN relaxation, 127 runs (166 atoms): 118 to 1,987 s each on 16 vCPUs (AMD EPYC, Intel Xeon).", "HSE06 single point, 4 runs (166 atoms): 522 to 996 s each on 16 vCPUs (AMD EPYC, Intel Xeon)."]}